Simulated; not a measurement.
{"formula": "AuSb3", "space_group": "R-3m", "property": "electric field gradients and quadrupole couplings", "method": {"name": "r²SCAN+rVV10", "program": "dft", "known_error": "These runs use's own PAW data, which differ from the ground state's."}, "notes": ["The gradients are for atoms at rest. Vzz is the tensor's principal value of largest size. A coupling is the size of eQVzz/h, for the isotope's tabulated quadrupole moment Q (Stone, IAEA, INDC(NDS)-0833, 2021). A site's number counts its element's sites in the structure's order.", "Spin–orbit coupling is left out, which can move the gradients at and beside Au and Sb. In our tests it moved some heavy elements' by next to nothing, and Bi's in Bi₂Se₃ by over half."], "caution": "Some of these results are doubtful; see the notes after them.", "structure": {"cell": {"a": 4.166, "c": 20.38}, "sites": [["Au", "3a", 0, 0, 0], ["Sb", "3b", 0, 0, 0.5], ["Sb", "6c", 0, 0, 0.259]], "relaxed_in": "r²SCAN+rVV10", "starting_structure": "a calculated one from the Alexandria database"}, "values": {"sites": {"Au": {"Vzz_1e21_V_per_m2": 2.95, "asymmetry": 0.0, "Vzz_axis": "along c", "isotope": "197Au", "quadrupole_coupling_size_MHz": 39.0, "highest_NQR_line_MHz": 19.5}, "Sb1": {"Vzz_1e21_V_per_m2": null}, "Sb2": {"Vzz_1e21_V_per_m2": 2.1, "asymmetry": 0.0, "isotope": "121Sb", "quadrupole_coupling_size_MHz": 27.6, "highest_NQR_line_MHz": 8.27}}}, "ground_state": {"method": "r²SCAN+rVV10", "program": "dft", "energy_above_hull_meV_per_atom": 43, "magnetic_order": "none"}, "notes_on_the_results": {"notes": ["In 10²¹ V/m², Vzz comes out as −0.03 (asymmetry 0.00) at Sb1. That isn't given as a value, since it changes much with the k-points.", "By Löwdin's projections in the DFT code, Au's d orbitals hold 9.61 electrons, and dxy + dx²−y² − (dxz + dyz)/2 − dz² is −0.02, with z along the axis of Vzz. These counts move charge from anions to cations, so they compare only between sites with like neighbours, and to about 0.03 electron. A positive imbalance makes Vzz more positive, but uneven p orbitals, which aren't counted, often outweigh it.", "The gradient at Au is less sure than the known error says. Those of linear gold(I) were 11 to 38% too small, and those of square-planar gold(III) up to 1.9 mm/s off, most of all where the measured one is near zero.", "At Sb2, a coarser mesh of k-points may change the gradient by up to a quarter, or by 0.04 × 10²¹ V/m² where it is small."]}, "run_times": {"this_property": ["r²SCAN+rVV10 single point with electric field gradients (4 atoms, 10,976 k-points): 2.2 min on 4 vCPUs (Intel Xeon).", "r²SCAN+rVV10 single point with electric field gradients on a coarser k-mesh as a check (4 atoms, 4,000 k-points): 54 s on 4 vCPUs (Intel Xeon).", "r²SCAN+rVV10 single point (4 atoms, 2,048 k-points): 48 s on 4 vCPUs (Intel Xeon).", "Together these used 16 vCPU-minutes."]}}